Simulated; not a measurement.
{"formula": "Cu8Zn2Al", "space_group": "Immm", "property": "orbital make-up of the electronic states", "method": {"name": "r²SCAN, with Löwdin's projections of the states", "program": "our DFT code", "known_error": "In our tests on 61 crystals, our DFT code and VASP agreed within 0.05 eV on a centre and 1 point on a share nine times in ten, but another choice of orbitals often changes a share by 10 to 60% of itself, and typically moves a centre by 0.1 eV, or by 0.3 for an early metal's d and 0.7 for a metal's p."}, "notes": ["Our DFT code projects the states on free atoms' orbitals, made orthogonal by Löwdin's method, and our own script averages over energy, so counts and shares are approximate.", "A shell's centre is the mean energy of the middle 80% of its filled states, over all its element's atoms, and its marks are the means around their 10% and 90% points. Its count includes its share of the bonds, so a formally empty shell has one too.", "In our tests against measurement (in arXiv:1505.05245 and arXiv:2007.11150), r²SCAN put the d states of Zn and Cd 1.6 to 3.2 eV too high.", "Energies are from the Fermi level, and states are counted down to −12 eV, or −17 for Zn 3d and Al 3p. A shell may have gaps between its marks, so its centre is a mean and needn't be a level. Weight in a distant band can pull a mark far out, and the centre too.", "Densities of states are of both spins, and are converged to about 5%, except beside narrow peaks and in dips. Those at the Fermi level are averaged over about 0.1 eV, so beside a steep edge they take in its tail."], "caution": "Some of these results are doubtful; see the notes after them.", "values": {"filled_shells": {"Cu 3d": {"electrons_per_atom": 9.8, "centre_eV": -3.31, "lower_mark_eV": -4.7, "upper_mark_eV": -2.2}, "Zn 3d": {"electrons_per_atom": 10.0, "centre_eV": -7.48, "lower_mark_eV": -7.7, "upper_mark_eV": -6.9}, "Al 3p": {"electrons_per_atom": 2.9, "centre_eV": -4.14, "lower_mark_eV": -7.7, "upper_mark_eV": -0.6}}, "states_at_the_fermi_level_per_eV_per_atom": 0.32, "mean_states_per_eV_per_atom_in_ranges_from_the_fermi_level": {"−1.5 to 0 eV": 0.31, "−0.3 to 0 eV": 0.32, "0 to 0.3 eV": 0.29, "0 to 1.5 eV": 0.26}, "shares_at_the_fermi_level_percent": {"Cu 3d": 24, "Al 3p": 15, "the rest": 61}, "states_at_the_fermi_level_per_eV_per_atom_of_its_element": {"Cu 3d": 0.1, "Zn 3d": 0.008, "Al 3p": 0.53}}, "structure": {"cell": {"a": 3.509, "b": 7.507, "c": 10.591}, "sites": [["Cu", "4g", 0, 0.2403, 0], ["Cu", "4i", 0, 0, 0.1739], ["Cu", "8l", 0, 0.2528, 0.3325], ["Zn", "4j", 0.5, 0, 0.3537], ["Al", "2b", 0, 0.5, 0.5]], "relaxed_in": "r²SCAN", "starting_structure": "a calculated one from the Alexandria database"}, "ground_state": {"method": "r²SCAN", "program": "our DFT code", "energy_above_hull_meV_per_atom": 82, "magnetic_order": "none"}, "notes_on_the_results": {"notes": ["Within 1.5 eV of the Fermi level the density of states, per eV and atom and averaged over about 0.1 eV, is highest (0.36) at the lower end of that range. Within 1.5 eV of the Fermi level it is lowest (0.21) at +1.25 eV.", "The rest of the states lies in shells that aren't named, such as most elements' outer s, or in no orbital, as between the atoms. At the Fermi level it is so large that the named shells are a poor description. Most metals' empty p shells aren't projected on, so their neighbours' counts and shares take in part of that weight."]}, "run_times": {"this_property": ["Our DFT code, r²SCAN single point with density of states (11 atoms, 11×11×11 k-mesh, 21×21×21 k-mesh for the density of states): 2.4 min on 16 vCPUs (Intel Xeon)."]}}